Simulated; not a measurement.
{"formula": "Co2C", "space_group": "Pnnm", "property": "Bader charges", "method": {"name": "r²SCAN, with Bader's analysis of the density", "program": "our DFT code", "known_error": "In our tests on over 100 crystals, our DFT code's and VASP's mean charges of an element differed by 0.01 e in the median, and by about 0.3 e at most, in perchlorates, where our DFT code's match a calculation with all the electrons."}, "notes": ["A Bader charge is not an oxidation state: in a salt it's usually smaller, and in an alloy it also counts how the atoms share the space.", "Our own script averages the atoms' charges, and gives any maximum of the density on a bond between two like atoms of a non-metal or metalloid to those atoms.", "Electrons between the atoms, as in an electride, count as an atom's unless the density has a maximum there.", "The remaining notes are on the crystal's structure and ground state.", "r²SCAN puts the magnetic metals Cr, Fe and Co too low in energy beside many of their compounds, so one that has been made can seem unstable, most of all where that element is among its competing phases.", "r²SCAN can give a metal moments that are too large, or that the real one lacks, and can choose the wrong order."], "values": {"mean_charges_e": {"Co": 0.52, "C": -1.03}, "mean_basin_volumes_Å3": {"Co": 9.5, "C": 7.9}}, "structure": {"cell": {"a": 4.293, "b": 4.41, "c": 2.855}, "sites": [["Co", "4g", 0.2591, 0.3469, 0], ["C", "2a", 0, 0, 0]], "relaxed_in": "r²SCAN", "starting_structure": "a measured one from the Crystallography Open Database"}, "ground_state": {"method": "r²SCAN", "program": "our DFT code", "energy_above_hull_meV_per_atom": 251, "magnetic_order": "antiferromagnetic"}, "run_times": {"this_property": ["Our DFT code, r²SCAN single point with Bader charges (6 atoms, 1,536 k-points, spin-polarised): 2.7 min on 4 vCPUs (Intel Xeon)."]}}